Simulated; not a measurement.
{"film": "Mo5Si3", "face": "Mo₅Si₃(110)", "precursor": "Mo(N(CH3)2)4", "co_reactants": ["SiH2Cl2"], "about": "A calculated cycle of thermal atomic layer deposition (ALD), in growth on one face of the film itself, so it says nothing of nucleation on another material. Its values are calculated, and use a measurement only where they say so. The precursor and the process may never have been tried, and volatility wasn't calculated. * marks an adsorbed species, (g) a gas and (s) a solid. Formulas show which atoms are joined, and no multiple bonds.", "caveat": "In rev-vdW-DF2's tests of this slab with Cl, CO and an adatom, a finer k-mesh than the energies' moved an energy of adsorption by up to 0.01 eV (0.7%), a wider cell (where the site was the same) by 0.010 eV (0.5%), and more held layers by 0.11 eV (5.8%), where the percentages are of those energies' mean size.", "series": ["Thermal ALD on Mo₅Si₃(110) with SiH2Cl2, in which the metal's precursor changes", "Thermal ALD on Mo₅Si₃(110) from Mo(N(CH3)2)4, in which the co-reactant changes", "Thermal ALD from Mo(N(CH3)2)4 and SiH2Cl2, in which the film or its face changes"], "method": {"slab": "The slab was cut from the crystal at rev-vdW-DF2's lattice (a = 9.661, c = 4.905 Å), and is 6.8 Å thick, with its lowest 39% of atoms held and Si outermost. In rev-vdW-DF2 it had the lowest surface energy of 18 endings of 3 low-index faces that aren't polar, each in its smallest cell, at chemical potentials midway between those of the film's equilibria with its two neighbouring solids.", "dft": "Plane-wave PAW DFT in our DFT code. Each adsorbed fragment and each step was calculated alone on a slab about 11 to 14 Å wide. Learned potentials proposed poses and paths, and rev-vdW-DF2 gave the structures and the adsorbates' harmonic vibrations. r²SCAN+rVV10, optB88-vdW and RPBE are single points on those. optB88-vdW is close kin to rev-vdW-DF2, so their agreement shows little. RPBE has no dispersion, and can leave a molecule unbound on those structures, which acts as a false barrier to its landing, so its kinetics means little for bulky precursors.", "network": "The steps were listed by rule: the loss of each ligand, the scissions of small fragments, chosen transfers of H and of ligands, and the ways to volatile products. A step outside that list may be faster. A metal complex or silane that any of our cycles doses is taken only in the pose in which it lands, even where a step makes it on the face. Some have a form that is lower by 0.2 to about 2 eV, so such a step can be far too slow. A larger ligand breaks down only by the one or two routes that a rough search with the learned potential PET-MAD found easiest, and takes H in one order. That choice matters: for one Ru precursor, adding other cycles' carbon fragments cut the growth 7 to 600 times, and the precursor's own deposition thousands of times.", "rates": "Harmonic transition-state theory, on the adsorbates' own modes less a saddle's lowest, with those under 50 cm⁻¹ raised to that, and ideal gases with their full entropy. There's no tunnelling, and equivalent paths count once. Diffusion and a molecule's landing in its adsorbed state are assumed to have no barrier. An atom joins or leaves a solid, with no barrier, as a bare adatom. On a flat face a lone one usually lies well above the solid, so the last ligand may leave more easily at a real step or island. A metal atom can also do so with one of the face's O, as at a kink, and in a further run with one halogen. Either can give etching, which may or may not be real. Where DFT's layers of a compound film's own elements, or of Al or Zn, gather into islands, atoms also pass straight between those and the solids, which can speed etching as well as growth, though a step's values are a lone adatom's. Other atoms first have to leave theirs.", "simulation": "Our own mean-field rate equations, with 15 sites a nm² and nothing fitted to measurements, ran from the clean face for up to 100 cycles. Residues can go on building up for thousands, so even a growth that isn't marked as still changing may later fall, or stop. By-products never return, one with a metal, Si or B but no C or H leaves no faster than its vapour pressure in that functional allows (where it isn't also a reactant, and the calculated solids and 100 Pa of O2 can make it up; RPBE's is often many powers of ten above the others', and can give false etching), and the face keeps its structure. In a cycle, residues stay on top and block the face, and a solid that their chemical potentials favour is only noted. The precursor was also run by itself, on the steps that all its cycles on this face share, and once more with its metal's carbides, nitrides, oxides and phosphides free to grow and one atomic layer of the film within reach. Any carbon of its own can also become graphite, with no barrier, in a third such run, and in no other. In those three its own O, and its N except on a nitride, are crowded as its other fragments are. No other solid has a surface of its own, so the model can miss the growth of an oxide that ends a real window. The cycles ended sooner only where they repeated exactly, or were very slow to integrate. Any others are marked as still changing if their deposit varied by over 5% plus 0.005 atoms a nm² in the last 30, unless they swing. A swing's mean can depend on the time steps. The metal and each calculated compound of the film's two elements can grow, with no barrier to nucleation or to mixing, though a bare metal atom reaches a compound only through its pure solid, and one atomic layer of the earlier film can react in each cycle, or in the whole of a reactant's run by itself. Many windows rest on that depth. Si or B that nothing takes up stays adsorbed, so its dose limits itself by assumption. Bare foreign adatoms that are under 1e-20 a site name no solid, unless the face also holds islands of them, or bare carbon chains.", "crowding": "A fragment's binding weakens as in DFT's layers of it, or of one with the same two or more atoms other than H, and steeply beyond the densest, which a small cell can make too sharp for a large ligand. Any other, and NH3, is raised by the layer's spreading pressure times its van der Waals footprint, and if it's volatile by at most its binding. Any attraction in DFT's layers is left out, unless single atoms gather into islands. A gas with a calculated vapour pressure counts as volatile above 1e-4 Pa, a sharp switch that can itself start or stop the growth. Only this cycle's own layers lend their curves, so another cycle on this face may crowd the same fragment differently. A molecule that may lie on top of the layer takes almost no room, so one that evaporates slowly can pile up past a layer. A metal complex's saddle is raised as its reactants are, and any other by the mean of its two sides. There are no hydrogen bonds between unlike species, so NH3 and H2O are hindered too much. In 5678 of our rev-vdW-DF2 calculations of a fragment or a saddle in a layer of another, made after this rule was chosen, the mean rise was 0.52 eV, and 0.80 eV by this rule, whose mean error was 0.50 eV (77% of the rises' mean size). 40% of those layers were of O, CO, Cl or F, and 75% on pure metals. A full layer can jam, since a step's products need their whole size in it, which can give a false lack of growth. Growth can be very sensitive to those sizes: making one residue 7% smaller cut one cycle's a hundredfold, and giving fragments that differ only in H their own sizes, in place of one, moved some onsets by over 200 K, in several functionals alike. The model also assumes that H crowds only H, that bare metal atoms crowd only each other, that a co-reactant's own O, N, halogen, Si, B, Al or Zn species crowd only each other (but for O beside a halide or oxide precursor), and that all the rest crowd each other. In DFT's layers those groups do crowd each other. The assumption stands in for a real layer's defects and for reactions on top of it, so the groups' amounts can add up to more than a real face holds. One further run has a single group. Where a layer was calculated in two cells, and its lone fragment binds more strongly in the wider one than in the narrower, that gain is left out, as is any smaller repulsion."}, "checks_against_measurements": ["This model missed our pass mark against published processes (70% of each outcome right, and temperatures within 50 K, better than guessing their median and 75% in order). So did an earlier version, whose cases guided its changes. It ran at its own doses, on flat faces, and is fitted to no case, but wasn't built blind to any. Growth counted, self-limited or not, at any temperature that the paper tried, unless one foreign solid stayed favoured. The figures are rev-vdW-DF2's. Its new cases are too few for a pass. Of 6 processes that grew the metal, it grew it in 3, but all of those are just old cases with one more dose. In 6 that grew an oxide or a nitride, it grew no metal, but nothing else either. For 7 precursors, its temperatures of decomposition were a mean 219 K from the published ones (42% of the absolute temperature; +162 K with its sign), or 120 K (23%; +40 K) if their carbon can become graphite, against 85 K for guessing their median. Many of the published ones are only upper bounds, and one is disputed. On the old cases, which are no test of the changes, it grew the metal in 19 of the 24 that did (RPBE in 4, and rev-vdW-DF2 in 2 if every adsorbate crowds every other), and wrongly in 3 of the 11 that didn't. It was off by 78 K (16%; +58 K) in 18 lowest reported temperatures of growth, against 47 K for guessing, and by 267 K (50%; +255 K) in 8 of decomposition, or 126 K (24%; +37 K) with graphite, against 86 K. Temperatures outside 50 to 650 °C count as those ends, and without graphite 9 of the 15 precursors didn't decompose below 650 °C. Most of the processes that grew the metal burn the ligands of Ru, Rh or Ir, and none confirms the model's growth from a chloride, or of a silicide or an aluminide.", "The model also missed our pass mark on published processes for Co, Cu, Ni, Pt, W and four nitrides, with no silicide or aluminide among them. They were listed beforehand, but the model was then changed after runs on closely related cycles, and a few weren't calculated. In rev-vdW-DF2 it grew the metal in 13 of 15 that did (7 if every adsorbate crowds every other, and 4 in RPBE), though two of those were only a Cu precursor's own decomposition. The count stayed at 13 until more of nitrogen's steps were added, which made it 14, but that came after these results had been seen, so the gain is no test. It grew the metal in just 2 of 12 more that had been set aside as poorer tests. It grew a conducting nitride in 2 of 10 that did, and only from 450 °C. Of 28 that gave an oxide, another nitride or nothing, it wrongly grew the conductor in 11 (4 with that crowding), and nothing in 14. With O₂ or O₃ as the only co-reactant, all 12 processes of Co, Cu, Ni and W really gave oxides, but it gave the metal in 7. It was off by a mean 122 K (23% of the absolute temperature; +89 K with its sign) in 11 lowest reported temperatures of growth, most of all on the nitrides, against 79 K for guessing their median. In 11 temperatures of decomposition, many only bounds and none on Cu or Ni, it was off by 264 K (51%; +264 K), or 135 K (26%; +84 K) with graphite, against 66 K. Those figures count as 650 °C the 2 that didn't grow below that, and the 7 that didn't decompose (1 with graphite).", "Against the tabulated enthalpies of 26 whole reactions of 12 precursors (halides, carbonyls and RuO₄), for each molecule of precursor, the mean absolute error was 1.57 eV (47% of the mean size) in rev-vdW-DF2, 1.59 (47%) in r²SCAN+rVV10, 1.94 (57%) in optB88-vdW and 1.76 (52%) in RPBE. Every one was too far uphill in every method, so the methods' spread doesn't show this error. VASP repeated three of them in all but RPBE, and was a further 0.05 to 0.36 eV uphill (2% to 13% of the error). In rev-vdW-DF2, 93 differences between them of over 0.3 eV (5.1 on average) were 15% off, and 95% had the right sign. So rev-vdW-DF2 missed our pass mark (0.5 eV and 15%). For 3 that burn two precursors' ligands, the mean absolute error was 5.53 eV (8.9% of the mean size) in rev-vdW-DF2, 4.46 (7.1%) in r²SCAN+rVV10, 5.67 (9.1%) in optB88-vdW and 4.88 (7.8%) in RPBE. So rev-vdW-DF2 missed our pass mark (the same).", "Against 15 barriers of small molecules on Ru, Rh, Ir and NiAl, derived from measurements (three are those of functionals that match molecular beams, one of them RPBE), the mean absolute error was 0.41 eV (46% of the mean size) in rev-vdW-DF2, 0.50 (55%) in r²SCAN+rVV10, 0.35 (39%) in optB88-vdW and 0.16 (18%) in RPBE. On average rev-vdW-DF2 put the 7 from the gas 0.56 eV (77%) too low, the 5 splittings on the surface 0.29 eV (31%) too low and the 3 recombinations 0.28 eV (22%) too high. In rev-vdW-DF2, 29 differences between them of over 0.2 eV (0.87 on average) were 58% off, and 86% had the right sign. So rev-vdW-DF2 missed our pass mark (0.2 eV and 25%, with differences under 50% off and 85% right in sign). RPBE met it. Trends between faces are barely tested. No measured case had a halogen, a precursor or a large ligand, or was on Mo or a silicide.", "Against 9 binding energies of H, O and small molecules on Ru, Rh and Ir, derived from measurements, the mean absolute error was 0.33 eV (29% of the mean size) in rev-vdW-DF2, 0.49 (43%) in r²SCAN+rVV10, 0.33 (29%) in optB88-vdW and 0.29 (25%) in RPBE. In rev-vdW-DF2, all of them were too strong. RPBE's error is mostly that of NH₃ and two alkanes, which it binds too weakly or not at all. So rev-vdW-DF2 missed our pass mark (0.2 eV and 25%, with differences under 50% off and 85% right in sign). Trends between faces are barely tested. No measured case had a halogen, a precursor or a large ligand, or was on Mo or a compound."], "this_network": {"fragments": 78, "steps": {"with a saddle": 114, "with no saddle on their lowest proposed path": 2, "with an estimated top": 4, "dropped, since a fragment of theirs falls apart by itself": 1}, "layers": 18}, "how_steps_are_given": "All are for the bare face, and count from reactants that lie apart, so crowding changes them. A rate is the constant times each reactant's coverage, and a landing's is for one site at its dose's pressure. The lists of fastest steps rank only scissions, chosen transfers and desorption, and not additions or most other reverse steps, which may be faster.", "cycle": {"simulation": "rev-vdW-DF2's at 200 °C", "outcome": "unlimited growth, off the film's composition, with solid C favoured; the precursor by itself deposits more if its residues can form MoC", "its last cycle's balance for each Mo atom, to two figures, without traces but with side reactions, which an endless supply of gas can make huge": "0.99 Mo(N(CH3)2)4(g) + 12000 SiH2Cl2(g) → MoSi2(s) + 53 SiHCl3(g) + 3.8 CH3NCH2(g) + 12000 SiCl2(g) + 0.13 C2H4(g) + 49 SiH3Cl(g) + 0.19 HCN(g) + 12000 H2(g)", "route": "One closed route along that cycle's net flows, for one unit of MoSi2. Others run beside it, so its net reaction needn't be the balance.", "net": {"reaction": "Mo(N(CH3)2)4(g) + 6 SiH2Cl2(g) → MoSi2(s) + 4 SiHCl3(g) + 4 CH3NCH2(g) + 6 H2(g)", "electronic energy, and free energy at 200, 300 and 400 °C with each gas at 1 bar, in eV": {"rev-vdW-DF2": [1.28, -3.68, -4.54, -5.42], "r²SCAN+rVV10": [1.72, -3.24, -4.1, -4.98], "optB88-vdW": [1.88, -3.08, -3.95, -4.82], "RPBE": [0.93, -4.03, -4.89, -5.77]}, "by_other_methods": {"about": "Enthalpy at 298 K, partly from measurement. The gases and the solid's free atoms are in each method, in Gaussians, with rev-vdW-DF2's vibrations. It has no spin–orbit coupling, whose lowering of a heavy atom would put deposition further downhill. No rate or simulation uses it. Against the tabulated enthalpies of 12 reductions of gaseous halides and oxides by H₂, the mean absolute error was 0.46 eV (20% of the mean size) in ωB97M-V, 0.55 (23%) in ωB97M(2) and 0.35 (15%) in CCSD(T). So ωB97M-V missed our pass mark (0.5 eV and 15%). On the 26 reactions by which the slabs' methods were checked, the mean absolute error was 0.72 eV (21% of the mean size) in ωB97M-V, 0.85 (25%) in ωB97M(2) and 0.32 (9.4%) in CCSD(T). On the 3 that burn ligands, the mean absolute error was 1.68 eV (2.7% of the mean size) in ωB97M-V, 1.68 (2.7%) in ωB97M(2) and 0.32 (2.1%) in CCSD(T) (on the 1 that gave a value). No scored case had Rh or Ir.", "enthalpy_at_25_°C_eV": {"CCSD(T)": -0.17, "ωB97M-V": 0.0, "ωB97M(2)": 0.37}}}, "doses": [{"dose": "Mo(N(CH3)2)4", "sum": "Mo(N(CH3)2)4(g) → Mo(N(CH3)2)* + 3 CH3NCH2(g) + 3/2 H2(g)", "steps": [{"step": "Mo(N(CH3)2)4(g) → Mo(N(CH3)2)4*", "rev-vdW-DF2": [-2.48, 0.0, 3.7, 3.6, 3.6], "r²SCAN+rVV10": [-2.72, 0.0, 3.7, 3.6, 3.6], "optB88-vdW": [-2.58, 0.0, 3.7, 3.6, 3.6], "RPBE": [0.01, 0.01, -6.3, -6.0, -5.7]}, {"step": "Mo(N(CH3)2)4* → Mo(N(CH3)2)3* + N(CH3)2*", "note": "Its lowest proposed path had no saddle. Any further barrier is the height of a pose on that path over the lowest one.", "rev-vdW-DF2": [-1.63, 9.1, 9.6, 9.9], "r²SCAN+rVV10": [-1.6, 0.05, 11.4, 11.5, 11.6], "optB88-vdW": [-1.4, 0.32, 8.6, 9.2, 9.6], "RPBE": [-0.83, 0.44, 7.3, 8.1, 8.7], "log10_prefactor": 12.0}, {"step": "Mo(N(CH3)2)3* → Mo(N(CH3)2)2* + N(CH3)2*", "rev-vdW-DF2": [-1.16, 0.05, 11.4, 11.6, 11.7], "r²SCAN+rVV10": [-1.22, 0.02, 11.8, 11.9, 12.0], "optB88-vdW": [-1.21, 0.0, 12.0, 12.1, 12.1], "RPBE": [-1.48, 0.0, 13.0, 13.1, 13.1], "bonds_at_the_saddle": "Mo–N 2.68 Å", "log10_prefactor": 12.1}, {"step": "Mo(N(CH3)2)2* → Mo(CH3NCH2)(N(CH3)2)* + H*", "times": "3", "rev-vdW-DF2": [-0.5, 0.58, 7.9, 8.8, 9.4], "r²SCAN+rVV10": [-0.48, 0.65, 7.2, 8.2, 8.9], "optB88-vdW": [-0.49, 0.64, 7.3, 8.3, 9.0], "RPBE": [-0.46, 0.64, 7.3, 8.3, 9.0], "bonds_at_the_saddle": "C–H 1.59 Å", "log10_prefactor": 13.9}, {"step": "Mo(CH3NCH2)(N(CH3)2)* → Mo(N(CH3)2)* + CH3NCH2*", "times": "3", "rev-vdW-DF2": [-0.23, 2.5, 4.4, 5.7], "r²SCAN+rVV10": [-0.32, 1.04, 2.2, 4.1, 5.5], "optB88-vdW": [-0.23, 1.03, 2.3, 4.2, 5.6], "RPBE": [-0.38, 0.97, 2.9, 4.8, 6.0], "bonds_at_the_saddle": "Mo–N 2.66 Å", "log10_prefactor": 13.3}, {"step": "Mo(N(CH3)2)* + N(CH3)2* → Mo(N(CH3)2)2*", "times": "2", "rev-vdW-DF2": [0.45, 0.98, 2.9, 4.7, 6.0], "r²SCAN+rVV10": [0.46, 1.01, 2.6, 4.5, 5.8], "optB88-vdW": [0.49, 0.96, 3.2, 5.0, 6.2], "RPBE": [0.73, 0.85, 4.4, 5.9, 7.0], "bonds_at_the_saddle": "Mo–N 3.44 Å", "log10_prefactor": 13.4}, {"step": "CH3NCH2* → CH3NCH2(g)", "times": "3", "rev-vdW-DF2": [2.3, 2.3, -5.1, -1.0, 1.9], "r²SCAN+rVV10": [2.45, 2.45, -6.7, -2.4, 0.7], "optB88-vdW": [2.28, 2.28, -4.9, -0.9, 2.0], "RPBE": [1.19, 1.19, 6.8, 8.8, 10.2], "log10_prefactor": 19.2}, {"step": "2 H* → H2*", "times": "3/2", "note": "Its top is the highest of several saddles.", "rev-vdW-DF2": [1.01, 1.18, 2.1, 4.3, 6.0], "r²SCAN+rVV10": [1.17, 1.29, 0.9, 3.4, 5.2], "optB88-vdW": [0.96, 1.14, 2.5, 4.7, 6.3], "RPBE": [0.86, 1.11, 2.8, 5.0, 6.5], "bonds_at_the_saddle": "H–H 0.76 Å", "log10_prefactor": 14.8}, {"step": "H2* → H2(g)", "times": "3/2", "rev-vdW-DF2": [0.06, 0.06, 11.4, 11.4, 11.3], "r²SCAN+rVV10": [0.05, 0.05, 11.5, 11.4, 11.4], "optB88-vdW": [0.07, 0.07, 11.3, 11.2, 11.2], "RPBE": [-0.01, 0.0, 12.2, 12.0, 11.8], "log10_prefactor": 11.9}]}, {"dose": "SiH2Cl2", "sum": "Mo(N(CH3)2)* + 6 SiH2Cl2(g) → MoSi2(s) + 4 SiHCl3(g) + CH3NCH2(g) + 9/2 H2(g)", "steps": [{"step": "SiH2Cl2(g) → SiH2Cl2*", "times": "6", "rev-vdW-DF2": [-1.37, 0.0, 4.9, 4.9, 4.8], "r²SCAN+rVV10": [-1.5, 0.0, 4.9, 4.9, 4.8], "optB88-vdW": [-1.27, 0.0, 4.9, 4.9, 4.8], "RPBE": [-0.47, 0.0, 4.9, 4.9, 4.7]}, {"step": "SiH2Cl2* → SiHCl2* + H*", "times": "6", "rev-vdW-DF2": [-0.76, 0.0, 12.4, 12.4, 12.4], "r²SCAN+rVV10": [-0.76, 0.01, 12.4, 12.4, 12.4], "optB88-vdW": [-0.81, 0.0, 12.4, 12.4, 12.4], "RPBE": [-0.77, 0.0, 12.5, 12.4, 12.4], "bonds_at_the_saddle": "Si–H 1.81 Å", "log10_prefactor": 12.4}, {"step": "SiHCl2* → SiCl2* + H*", "times": "6", "rev-vdW-DF2": [-0.11, 0.73, 5.9, 7.2, 8.2], "r²SCAN+rVV10": [-0.1, 0.77, 5.5, 6.9, 7.8], "optB88-vdW": [-0.11, 0.72, 6.0, 7.3, 8.2], "RPBE": [-0.09, 0.75, 5.7, 7.0, 8.0], "bonds_at_the_saddle": "Si–H 2.79 Å", "log10_prefactor": 13.7}, {"step": "SiCl2* → SiCl* + Cl*", "times": "2", "rev-vdW-DF2": [-0.33, 0.77, 4.4, 5.8, 6.8], "r²SCAN+rVV10": [-0.36, 0.87, 3.3, 4.9, 6.1], "optB88-vdW": [-0.3, 0.8, 4.1, 5.6, 6.6], "RPBE": [-0.22, 0.88, 3.2, 4.8, 6.0], "bonds_at_the_saddle": "Si–Cl 3.04 Å", "log10_prefactor": 12.6}, {"step": "SiCl* → Cl* + Si*", "times": "2", "rev-vdW-DF2": [-0.14, 0.93, 2.8, 4.6, 5.8], "r²SCAN+rVV10": [-0.13, 1.09, 1.2, 3.2, 4.6], "optB88-vdW": [-0.09, 0.94, 2.7, 4.5, 5.7], "RPBE": [0.01, 0.93, 2.9, 4.6, 5.8], "bonds_at_the_saddle": "Si–Cl 2.17 Å", "log10_prefactor": 12.8}, {"step": "SiCl2* + Cl* → SiCl3*", "times": "4", "rev-vdW-DF2": [0.82, 1.13, 0.7, 2.8, 4.2], "r²SCAN+rVV10": [0.86, 1.19, 0.0, 2.3, 3.8], "optB88-vdW": [0.83, 1.15, 0.5, 2.6, 4.1], "RPBE": [0.8, 0.99, 2.1, 4.0, 5.2], "bonds_at_the_saddle": "Si–Cl 2.43 Å", "log10_prefactor": 12.7}, {"step": "SiCl3* + H* → SiHCl3*", "times": "4", "rev-vdW-DF2": [1.29, 1.37, -1.4, 1.2, 3.0], "r²SCAN+rVV10": [1.29, 1.35, -1.2, 1.4, 3.1], "optB88-vdW": [1.19, 1.3, -0.7, 1.8, 3.5], "RPBE": [0.89, 1.11, 1.4, 3.5, 4.9], "bonds_at_the_saddle": "Si–H 1.55 Å", "log10_prefactor": 13.2}, {"step": "SiHCl3* → SiHCl3(g)", "times": "4", "rev-vdW-DF2": [0.38, 0.38, 12.2, 12.8, 13.1], "r²SCAN+rVV10": [0.41, 0.41, 12.0, 12.6, 12.9], "optB88-vdW": [0.47, 0.47, 11.3, 12.0, 12.5], "RPBE": [-0.36, 0.0, 13.0, 13.1, 13.1], "log10_prefactor": 16.1}, {"step": "Mo(N(CH3)2)* → Mo* + N(CH3)2*", "rev-vdW-DF2": [0.37, 1.36, -2.0, 0.5, 2.2], "r²SCAN+rVV10": [0.41, 1.45, -3.0, -0.3, 1.6], "optB88-vdW": [0.38, 1.36, -2.1, 0.5, 2.2], "RPBE": [0.8, 1.55, -4.0, -1.2, 0.8], "bonds_at_the_saddle": "Mo–N 3.36 Å", "log10_prefactor": 12.5}, {"step": "Mo* → Mo(s)", "reaction_energy_eV": {"rev-vdW-DF2": -1.62, "r²SCAN+rVV10": -1.6, "optB88-vdW": -1.6, "RPBE": -1.41}}, {"step": "1/2 Mo(s) + Si* → 1/2 MoSi2(s)", "times": "2", "reaction_energy_eV": {"rev-vdW-DF2": -0.9, "r²SCAN+rVV10": -0.98, "optB88-vdW": -0.83, "RPBE": -0.88}}, {"step": "Mo(N(CH3)2)* + N(CH3)2* → Mo(N(CH3)2)2*", "values": "as above"}, {"step": "Mo(N(CH3)2)2* → Mo(CH3NCH2)(N(CH3)2)* + H*", "values": "as above"}, {"step": "Mo(CH3NCH2)(N(CH3)2)* → Mo(N(CH3)2)* + CH3NCH2*", "values": "as above"}, {"step": "CH3NCH2* → CH3NCH2(g)", "values": "as above"}, {"step": "2 H* → H2*", "times": "9/2", "values": "as above"}, {"step": "H2* → H2(g)", "times": "9/2", "values": "as above"}]}]}, "competing_reactions": {"fastest_steps_of_each_reactant_and_ligand": {"Mo(N(CH3)2)4*": [{"step": "Mo(N(CH3)2)4* → Mo(N(CH3)2)3* + N(CH3)2*", "values": "as above"}, {"step": "Mo(N(CH3)2)4* → Mo(CH3NCH2)(N(CH3)2)3* + H*", "rev-vdW-DF2": [-0.48, 0.99, 4.1, 5.7, 6.8], "r²SCAN+rVV10": [-0.49, 1.07, 3.3, 5.0, 6.2], "optB88-vdW": [-0.29, 1.05, 3.5, 5.2, 6.4], "RPBE": [0.35, 1.17, 2.2, 4.1, 5.5], "bonds_at_the_saddle": "C–H 1.61 Å", "log10_prefactor": 14.4}, {"step": "Mo(N(CH3)2)4* → Mo(N(CH3)2)4(g)", "rev-vdW-DF2": [2.48, 2.48, -3.5, 0.8, 3.9], "r²SCAN+rVV10": [2.72, 2.72, -6.1, -1.3, 2.0], "optB88-vdW": [2.58, 2.58, -4.6, -0.1, 3.1], "RPBE": [-0.01, 0.0, 13.0, 13.1, 13.1], "log10_prefactor": 22.6}], "SiH2Cl2*": [{"step": "SiH2Cl2* → SiHCl2* + H*", "values": "as above"}, {"step": "SiH2Cl2* → SiH2Cl2(g)", "rev-vdW-DF2": [1.37, 1.37, 2.3, 4.8, 6.5], "r²SCAN+rVV10": [1.5, 1.5, 1.0, 3.7, 5.6], "optB88-vdW": [1.27, 1.27, 3.4, 5.7, 7.2], "RPBE": [0.47, 0.47, 12.0, 12.8, 13.1], "log10_prefactor": 16.9}, {"step": "SiH2Cl2* → SiH2Cl* + Cl*", "rev-vdW-DF2": [-0.91, 1.06, 1.5, 3.4, 4.8], "r²SCAN+rVV10": [-0.88, 1.18, 0.2, 2.4, 3.9], "optB88-vdW": [-0.99, 1.09, 1.1, 3.1, 4.6], "RPBE": [-0.8, 1.19, 0.1, 2.3, 3.8], "bonds_at_the_saddle": "Cl–Si 2.88 Å", "log10_prefactor": 12.8}], "N(CH3)2*": [{"step": "N(CH3)2* → CH3NCH2* + H*", "rev-vdW-DF2": [-0.28, 1.46, -1.0, 1.5, 3.2], "r²SCAN+rVV10": [-0.34, 1.46, -1.1, 1.4, 3.2], "optB88-vdW": [-0.23, 1.58, -2.3, 0.4, 2.3], "RPBE": [-0.11, 1.4, -0.4, 2.0, 3.7], "bonds_at_the_saddle": "C–H 1.42 Å", "log10_prefactor": 14.3}]}, "the_precursor_alone": {"gases_given_off_less_taken_up_per_nm2": {"CH3NCH2(g)": 460, "H2(g)": 320, "Mo(N(CH3)2)4(g)": -130, "HCN(g)": 42, "C2H2(g)": 18, "C2H4(g)": 0.43}, "left_on_each_nm2": {"CHC*": 2.0, "CH*": 0.15, "C*": 0.15, "CN*": 0.14, "C2*": 0.11}, "one_of_its_routes": "Mo(N(CH3)2)4(g) → Mo(s) + 4 CH3NCH2(g) + 2 H2(g)", "steps": [{"step": "Mo(N(CH3)2)4(g) → Mo(N(CH3)2)4*", "values": "as above"}, {"step": "Mo(N(CH3)2)4* → Mo(N(CH3)2)3* + N(CH3)2*", "values": "as above"}, {"step": "Mo(N(CH3)2)3* → Mo(N(CH3)2)2* + N(CH3)2*", "values": "as above"}, {"step": "Mo(N(CH3)2)2* → Mo(CH3NCH2)(N(CH3)2)* + H*", "times": "4", "values": "as above"}, {"step": "Mo(CH3NCH2)(N(CH3)2)* → Mo(N(CH3)2)* + CH3NCH2*", "times": "4", "values": "as above"}, {"step": "Mo(N(CH3)2)* → Mo* + N(CH3)2*", "values": "as above"}, {"step": "Mo(N(CH3)2)* + N(CH3)2* → Mo(N(CH3)2)2*", "times": "3", "values": "as above"}, {"step": "CH3NCH2* → CH3NCH2(g)", "times": "4", "values": "as above"}, {"step": "2 H* → H2*", "times": "2", "values": "as above"}, {"step": "H2* → H2(g)", "times": "2", "values": "as above"}, {"step": "Mo* → Mo(s)", "values": "as above"}]}, "by_thermodynamics": {"Mo(N(CH3)2)4": {"reaction": "11/7 Mo5Si3(s) + Mo(N(CH3)2)4(g) → 6/7 MoSi2(s) + Si3N4(s) + 8 MoC(s) + 12 H2(g)", "electronic energy, and free energy at 200, 300 and 400 °C with each gas at 1 bar, in eV": {"rev-vdW-DF2": [-5.93, -13.85, -14.94, -16.07], "r²SCAN+rVV10": [-5.42, -13.34, -14.43, -15.56], "optB88-vdW": [-6.25, -14.17, -15.27, -16.4], "RPBE": [-1.61, -9.53, -10.62, -11.75]}}, "SiH2Cl2": {"reaction": "1/14 Mo5Si3(s) + SiH2Cl2(g) → 5/14 MoSi2(s) + 1/2 SiCl4(g) + H2(g)", "electronic energy, and free energy at 200, 300 and 400 °C with each gas at 1 bar, in eV": {"rev-vdW-DF2": [-0.37, -0.54, -0.57, -0.6], "r²SCAN+rVV10": [-0.38, -0.55, -0.58, -0.61], "optB88-vdW": [-0.26, -0.43, -0.46, -0.49], "RPBE": [-0.23, -0.4, -0.43, -0.46]}}}, "decomposition_in_the_gas": {"method": "Single points in Gaussian bases in our DFT code, on PBE0-D3(BJ) structures, for the single steps that a search with the learned potential OrbMol-v2 found likeliest. Saddles have transition-state theory's rates, and bonds that break without one a ceiling, from rejoining at every collision. Surfaces, chains and routes of several steps aren't counted, and can be far faster. Against 5 measured rates of silanes' and aluminium alkyls' eliminations at high pressure, the rates were off by a mean factor of 18.1 in ωB97M-V, 19.8 in PBE0-D3(BJ) and 86.0 in r²SCAN-D4. So ωB97M-V missed our pass mark (tenfold, with differences under 50% off and 85% right in sign). No transition metal's rate was checked, nor the slowing at low pressure. These rates aren't in the simulation.", "Mo(N(CH3)2)4": {"fastest_at_400_°C": "Mo(N(CH3)2)4 → Mo(N(CH3)2)3(CH3N) + CH3", "log10 of a ceiling on the calculated channels' forward rate per second at 200, 300 and 400 °C": {"ωB97M-V": [-1.0, 2.5, 5.1], "PBE0-D3(BJ)": [0.7, 4.1, 6.2], "r²SCAN-D4": [4.8, 6.6, 6.8], "ωB97M(2)": [0.7, 4.1, 6.2]}}, "SiH2Cl2": {"fastest_at_400_°C": "SiH2Cl2 → SiHCl + HCl", "log10 of the calculated channels' forward rate per second at 200, 300 and 400 °C": {"ωB97M-V": [-18.9, -13.3, -9.4], "PBE0-D3(BJ)": [-17.4, -12.1, -8.4], "r²SCAN-D4": [-18.2, -12.7, -8.9], "ωB97M(2)": [-19.7, -14.0, -10.0], "CCSD(T)": [-19.3, -13.6, -9.7]}}}}, "simulated_growth": {"about": "Simulated every 25 °C. Growth is the metal's atoms a nm² in the last cycle, and counts from 0.15. That deposit may then still be changing, by tenfold or more. What one reactant deposits otherwise is named at about that share, and etching is a net loss of the metal. Such rates assume an endless supply of gas. Self-limited growth needn't be saturated, since the cycle may clear the residues that stop a reactant by itself. A window is where growth is self-limited, the metal's share of the deposit is within 9 at.% of the film's, the precursor doesn't go on depositing with its residues, and no foreign solid is named. One is named only if it's favoured at the end of every dose (in unlimited growth, of the precursor's), among the elements and the incomplete set of compounds, nearly all binary, that were calculated. The face also has to hold over one atom a nm² of each of its foreign elements, even if only in whole ligands, so a solid may be favoured within a window too. Of several, the one that gains most for each of its atoms is named, though another may be more stable. Where the cycles swing, and no solid passes that test in all of them, one that passes it in over half of them is named. All four functionals put every checked deposition from a halide, a carbonyl or RuO4 too far uphill, by about half of its enthalpy's mean size, so a lack of growth, or etching, may be false even where they agree.", "doubt": "Any metal from the precursor by itself grows at this compound face's rates, though it would soon cover the face, so such growth may be false. The precursor's carbon has no sink in the model's main runs, so any that stays shuts the face, and limits the growth by assumption. A lack of deposition by the precursor alone, or a window's upper end, is therefore no sign that it's stable.", "rev-vdW-DF2": {"Mo in a cycle": [0, 0.016, 0.45, 2.7, 13, 49], "Si in a cycle": [0, 0.024, 0.9, 5.4, 26, 98, 250], "Mo from the precursor alone, with no sink for its carbon": [0, 0.005, 0.17, 0.97, 9.0, 44, 120], "the same if its residues can form solids": [0, 0.005, 0.21, 1.9, 19, 110, 470], "Mo from the precursor alone, if its residues can form solids, and its carbon graphite, with no barrier": [0, 0.005, 0.21, 1.9, 19, 110, 480], "still_changing_in_the_last_cycle": "225 °C", "C left in broken ligands by its first dose": [5.7, 0.22, 0.87, 3.6, 4.6, 4.7, 4.7], "at_175_°C_where_the_cycles_give_no_growth": {"left_on_each_nm2": {"SiCl2*": 3.8, "Mo(N(CH3)2)*": 3.2, "N*": 0.74, "CH*": 0.49}, "most_limiting_step": "Mo(N(CH3)2)* → Mo* + N(CH3)2*, in the dose and purge of SiH2Cl2. Its barrier on the bare face is 1.36 eV. Made ten times faster both ways, it raises the growth a few cycles later from 0.1 to 0.46, the most of 27 tried that pile up no residue. It makes a bare adatom, which real growth may not need."}}, "r²SCAN+rVV10": {"°C": [100, 150, 200, 250, 300, 350, 400], "Mo in a cycle": [0, 0, 0.08, 0.45, 1.4, 24, 170], "Si in a cycle": [0, 0, 0.16, 0.9, 2.8, 47, 340], "Mo from the precursor alone, with no sink for its carbon": [0, 0, 0.032, 0.39, 1.6, 24, 170], "the same if its residues can form solids": [0, 0, 0.032, 0.67, 6.2, 46, 290], "Mo from the precursor alone, if its residues can form solids, and its carbon graphite, with no barrier": [0, 0, 0.032, 0.67, 6.2, 46, 290], "still_changing_in_the_last_cycle": "250 to 275 °C", "C left in broken ligands by its first dose": [3.7, 0.17, 0.078, 0.92, 4.3, 4.5, 4.5], "at_200_°C_where_the_cycles_give_no_growth": {"left_on_each_nm2": {"Mo(N(CH3)2)*": 3.2, "SiCl*": 2.8, "SiCl2*": 2.6, "CH*": 1.0}, "most_limiting_step": "Mo(N(CH3)2)* → Mo* + N(CH3)2*, in the dose and purge of SiH2Cl2. Its barrier on the bare face is 1.45 eV. Made ten times faster both ways, it raises the growth a few cycles later from 0.08 to 0.35, the most of 27 tried that pile up no residue. It makes a bare adatom, which real growth may not need."}}, "optB88-vdW": {"°C": [100, 150, 200, 250, 300, 350, 400], "Mo in a cycle": [0, 0.015, 0.38, 1.8, 12, 57, 190], "Si in a cycle": [0, 0.0051, 0.54, 3.5, 25, 110, 380], "Mo from the precursor alone, with no sink for its carbon": [0, 0, 0.18, 0.51, 6.7, 57, 190], "the same if its residues can form solids": [0, 0, 0.21, 0.58, 8.9, 80, 310], "Mo from the precursor alone, if its residues can form solids, and its carbon graphite, with no barrier": [0, 0, 0.21, 0.58, 8.9, 80, 310], "still_changing_in_the_last_cycle": "225 °C", "C left in broken ligands by its first dose": [4.8, 0.16, 0.62, 3.0, 4.2, 4.0, 3.7], "at_175_°C_where_the_cycles_give_no_growth": {"left_on_each_nm2": {"SiCl2*": 4.0, "Mo(N(CH3)2)*": 3.2, "CH*": 0.75, "N*": 0.24}, "most_limiting_step": "Mo(N(CH3)2)* → Mo* + N(CH3)2*, in the dose and purge of SiH2Cl2. Its barrier on the bare face is 1.36 eV. Made ten times faster both ways, it raises the growth a few cycles later from 0.099 to 0.41, the most of 26 tried that pile up no residue. It makes a bare adatom, which real growth may not need."}}, "RPBE": {"°C": [100, 150, 200, 250, 300, 350, 400], "Mo in a cycle": [0, 0, 0, 0, 0, 0, 0], "Si in a cycle": [0, 0, 0.0068, 0.041, 0, 0, 0], "Mo from the precursor alone, with no sink for its carbon": [0, 0, 0, 0, 0, 0, 0], "Mo from the precursor alone, if its residues can form solids, and its carbon graphite, with no barrier": [0, 0, 0, 0, 0, 0, 0], "still_changing_in_the_last_cycle": "275 °C", "C left in broken ligands by its first dose": [0, 0, 0, 0, 0, 0, 0], "at_400_°C_where_the_cycles_give_no_growth": {"left_on_each_nm2": {"Si*": 6.1}}}, "rev-vdW-DF2, if every adsorbate crowds every other": {"50 to 75 °C": "no growth of Mo5Si3", "100 °C": "no growth of Mo5Si3, with solid MoC favoured", "125 °C": "no growth of Mo5Si3, with solid C favoured", "150 °C": "no growth of Mo5Si3, with solid MoC favoured", "175 to 225 °C": "no growth of Mo5Si3", "250 °C": "no growth of Mo5Si3; the precursor by itself deposits more if its residues can form Mo2N", "275 °C": "no growth of Mo5Si3, with solid Si3N4 favoured; the precursor by itself deposits more if its residues can form Mo2N", "300 °C": "no growth of Mo5Si3; the precursor by itself deposits more if its residues can form Mo2C", "325 to 350 °C": "no growth of Mo5Si3", "375 to 450 °C": "unlimited growth", "475 °C": "unlimited growth; the precursor by itself deposits more if its residues can form Mo2C", "500 °C": "unlimited growth, off the film's composition; the precursor by itself deposits more if its residues can form Mo2C", "525 to 575 °C": "unlimited growth, off the film's composition; the precursor by itself deposits more if its residues can form MoC", "600 °C": "unlimited growth, off the film's composition", "625 °C": "unlimited growth, with solid C favoured", "650 °C": "unlimited growth, off the film's composition, with solid C favoured"}, "rev-vdW-DF2, if a metal atom can join or leave the film with one halogen, as at a kink": {"50 °C": "no growth of Mo5Si3", "75 °C": "no growth of Mo5Si3, with solid MoC favoured", "100 to 175 °C": "no growth of Mo5Si3, with solid C favoured", "200 to 275 °C": "unlimited growth, off the film's composition, with solid C favoured; the precursor by itself deposits more if its residues can form MoC", "300 °C": "unlimited growth, off the film's composition, with solid C favoured; the precursor by itself deposits more if its residues can form Mo2C", "325 to 350 °C": "unlimited growth, off the film's composition, with solid C favoured; a dose converts or removes nearly all of the main solid within reach, so the amounts may depend on that assumed depth; the precursor by itself deposits more if its residues can form Mo2C", "375 to 400 °C": "unlimited growth, off the film's composition, with solid C favoured; the precursor by itself deposits more if its residues can form Mo2C", "425 to 650 °C": "unlimited growth, off the film's composition, with solid C favoured; the precursor by itself deposits more if its residues can form MoC"}}, "one_simulated_cycle": {"about": "Only the largest amounts are given.", "doses": [{"dose": "Mo(N(CH3)2)4", "gases_given_off_less_taken_up": {"CH3NCH2(g)": 1.4, "H2(g)": 0.97, "Mo(N(CH3)2)4(g)": -0.44, "SiCl2(g)": 0.077, "HCN(g)": 0.0097}, "left_after_its_purge": {"N*": 3.3, "SiCl2*": 3.2, "Mo(N(CH3)2)*": 2.2, "Cl*": 1.3, "CH*": 0.57, "Mo(CH3NCH2)*": 0.32}, "change_in_solids": {"MoSi2(s)": 0.15}}, {"dose": "SiH2Cl2", "gases_given_off_less_taken_up": {"SiH2Cl2(g)": -5500, "H2(g)": 5500, "SiCl2(g)": 5500, "SiHCl3(g)": 24, "SiH3Cl(g)": 22, "CH3NCH2(g)": 0.23, "HCN(g)": 0.076}, "left_after_its_purge": {"SiCl2*": 3.5, "N*": 2.9, "Mo(N(CH3)2)*": 1.7, "Cl*": 0.85, "NH*": 0.59, "CH*": 0.53}, "change_in_solids": {"MoSi2(s)": 0.3}}], "atoms_still_piling_up_in_each_cycle": {"N": 0.013}}, "simulated_window_up_to_400_°C": {"rev-vdW-DF2": "none", "r²SCAN+rVV10": "none", "optB88-vdW": "none", "RPBE": "none", "agreement": "No functional has one.", "rev-vdW-DF2, if every adsorbate crowds every other": "none", "rev-vdW-DF2, if a metal atom can join or leave the film with one halogen, as at a kink": "none"}}